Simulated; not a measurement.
{"material": "amorphous Ga₀.₉Lu₀.₁O₁.₅ on 4H-SiC", "family": "amorphous insulators on GaN and silicon carbide", "design": {"channel": "4H-SiC", "host": "Ga", "guest": "Lu", "share": 0.1, "nitrogen": 0}, "what": "one periodic stack of amorphous Ga₀.₉Lu₀.₁O₁.₅ and 4H-SiC(0001), with two interfaces", "formula": "Ga40Lu4C120H24O78Si120", "method": "Quenched from the melt with the learned potential PET-MAD, and partly relaxed in r²SCAN with the channel's inner planes held. The barriers use this stack's line-up, HSE06 edges for the channel, and dielectric-dependent PBE0 edges for the vibrating glass. The channel is two mirrored halves, whose backs are capped with hydrogen and face each other across a gap.", "check_against_measurements": {"summary": "Barriers for holes were compared with 18 photoemission values from three groups, mostly of simple oxides on GaN. A change of insulator within one group's values was 0.63 eV off, against 1.03 eV for predicting no change, but among the metal oxides alone it was hardly better than predicting no change. Barriers for electrons failed the same check (1.6 eV off, no better than no change), and oxynitrides, the interface's own dipole and the other properties are unchecked.", "properties": {"barrier for holes": {"bar": "missed, with an error in a change of 0.63 eV, where 0.5 was allowed and predicting no change gives 1.03", "least_change_taken_as_resolved": "0.65 eV"}}, "failed": {"barrier for electrons": "an error in a change of 1.63 eV, against a bar of 0.50 and 1.60 for predicting no change"}}, "known_limit": "Against 12 measured cases on GaN and SiC, ten of this method's conduction edges were within about 0.8 eV, as often high as low. MgO's was about 3 eV too low, and that of an oxide of Al and Ti 1.5 eV too high. So a change in the barrier for electrons between insulators was no better than predicting none.", "caveats": ["By our own rule, a cell is partly crystallised if its cations' strongest Bragg peak is over half a perfect crystal's. Glassy ones have 0.15 to 0.4 of it, and some lie between.", "The hybrid's gaps of these glasses can miss those of real films by about 2 eV either way. Silica's is 9.9 eV against a measured 8.9 (Afanas'ev and Stesmans, 2000), and MgO's barriers on GaN are 2.3 eV for holes and 0.1 for electrons, against a measured 1.2 and 2.8 (Supardan and colleagues, 2019)."], "quench_ps": 14.4, "partly_crystallised": false, "strongest_bragg_peak_of_the_cations": 0.416, "barriers_ev": {"electrons": -0.702, "holes": 2.258}, "r2scan_gap_at_one_k_point_ev": 2.25, "largest_force_left_ev_angstrom": 0.112, "structure_from_learned_potential": {"lattice_angstrom": [[9.228, 5.328, 0.0], [-9.228, 5.328, 0.0], [0.0, 0.0, 44.913]], "sites_fractional": [["Si", 0.9993, 0.5051, 0.6107], ["Si", 0.1634, 0.8346, 0.611], ["Si", 0.0001, 0.0038, 0.6112], ["Si", 0.1641, 0.3379, 0.6106], ["Si", 0.3315, 0.667, 0.6093], ["Si", 0.329, 0.1658, 0.61], ["Si", 0.4986, 0.5007, 0.6095], ["Si", 0.664, 0.8347, 0.6092], ["Si", 0.5, 0.0011, 0.6099], ["Si", 0.665, 0.3383, 0.6101], ["Si", 0.8327, 0.6693, 0.6103], ["Si", 0.8303, 0.1679, 0.6108], ["C", 0.1661, 0.6693, 0.5963], ["C", 0.3316, 0.9997, 0.5965], ["C", 0.1645, 0.1702, 0.5966], ["C", 0.3321, 0.5009, 0.5959], ["C", 0.4978, 0.8338, 0.5957], ["C", 0.4968, 0.3335, 0.596], ["C", 0.6661, 0.6684, 0.5961], ["C", 0.8323, 0.0015, 0.5967], ["C", 0.6656, 0.1702, 0.5964], ["C", 0.833, 0.5031, 0.5964], ["C", 0.9983, 0.8363, 0.5965], ["C", 0.9969, 0.336, 0.5968], ["Si", 0.1666, 0.6673, 0.5542], ["Si", 0.3329, 0.9996, 0.5544], ["Si", 0.1662, 0.1673, 0.5544], ["Si", 0.3329, 0.4997, 0.554], ["Si", 0.4994, 0.8333, 0.5538], ["Si", 0.4992, 0.3331, 0.5541], ["Si", 0.6669, 0.6671, 0.554], ["Si", 0.8334, 0.0002, 0.5544], ["Si", 0.6667, 0.1676, 0.5543], ["Si", 0.8335, 0.5005, 0.5542], ["Si", 0.9996, 0.834, 0.5544], ["Si", 0.9992, 0.3337, 0.5545], ["C", 0.1667, 0.5, 0.5402], ["C", 0.3333, 0.8333, 0.5402], ["C", 0.1667, 1.0, 0.5402], ["C", 0.3333, 0.3333, 0.5402], ["C", 0.5, 0.6667, 0.5402], ["C", 0.5, 0.1667, 0.5402], ["C", 0.6667, 0.5, 0.5402], ["C", 0.8333, 0.8333, 0.5402], ["C", 0.6667, 1.0, 0.5402], ["C", 0.8333, 0.3333, 0.5402], ["C", 0.0, 0.6667, 0.5402], ["C", 0.0, 0.1667, 0.5402], ["Si", 0.1667, 0.5, 0.498], ["Si", 0.3333, 0.8333, 0.498], ["Si", 0.1667, 1.0, 0.498], ["Si", 0.3333, 0.3333, 0.498], ["Si", 0.5, 0.6667, 0.498], ["Si", 0.5, 0.1667, 0.498], ["Si", 0.6667, 0.5, 0.498], ["Si", 0.8333, 0.8333, 0.498], ["Si", 0.6667, 1.0, 0.498], ["Si", 0.8333, 0.3333, 0.498], ["Si", 0.0, 0.6667, 0.498], ["Si", 0.0, 0.1667, 0.498], ["C", 0.1667, 0.6667, 0.484], ["C", 0.3333, 0.0, 0.484], ["C", 0.1667, 0.1667, 0.484], ["C", 0.3333, 0.5, 0.484], ["C", 0.5, 0.8333, 0.484], ["C", 0.5, 0.3333, 0.484], ["C", 0.6667, 0.6667, 0.484], ["C", 0.8333, 0.0, 0.484], ["C", 0.6667, 0.1667, 0.484], ["C", 0.8333, 0.5, 0.484], ["C", 0.0, 0.8333, 0.484], ["C", 0.0, 0.3333, 0.484], ["Si", 0.1667, 0.6667, 0.442], ["Si", 0.3333, 0.0, 0.442], ["Si", 0.1667, 0.1667, 0.442], ["Si", 0.3333, 0.5, 0.442], ["Si", 0.5, 0.8333, 0.442], ["Si", 0.5, 0.3333, 0.442], ["Si", 0.6667, 0.6667, 0.442], ["Si", 0.8333, 0.0, 0.442], ["Si", 0.6667, 0.1667, 0.442], ["Si", 0.8333, 0.5, 0.442], ["Si", 0.0, 0.8333, 0.442], ["Si", 0.0, 0.3333, 0.442], ["C", 1.0, 0.5, 0.4281], ["C", 0.1667, 0.8333, 0.4281], ["C", 0.0, 0.0, 0.4281], ["C", 0.1667, 0.3333, 0.4281], ["C", 0.3333, 0.6667, 0.4281], ["C", 0.3333, 0.1667, 0.4281], ["C", 0.5, 0.5, 0.4281], ["C", 0.6667, 0.8333, 0.4281], ["C", 0.5, 1.0, 0.4281], ["C", 0.6667, 0.3333, 0.4281], ["C", 0.8333, 0.6667, 0.4281], ["C", 0.8333, 0.1667, 0.4281], ["Si", 1.0, 0.5, 0.3859], ["Si", 0.1667, 0.8333, 0.3859], ["Si", 0.0, 0.0, 0.3859], ["Si", 0.1667, 0.3333, 0.3859], ["Si", 0.3333, 0.6667, 0.3859], ["Si", 0.3333, 0.1667, 0.3859], ["Si", 0.5, 0.5, 0.3859], ["Si", 0.6667, 0.8333, 0.3859], ["Si", 0.5, 1.0, 0.3859], ["Si", 0.6667, 0.3333, 0.3859], ["Si", 0.8333, 0.6667, 0.3859], ["Si", 0.8333, 0.1667, 0.3859], ["C", 0.1667, 0.6667, 0.3719], ["C", 0.3333, 0.0, 0.3719], ["C", 0.1667, 0.1667, 0.3719], ["C", 0.3333, 0.5, 0.3719], ["C", 0.5, 0.8333, 0.3719], ["C", 0.5, 0.3333, 0.3719], ["C", 0.6667, 0.6667, 0.3719], ["C", 0.8333, 0.0, 0.3719], ["C", 0.6667, 0.1667, 0.3719], ["C", 0.8333, 0.5, 0.3719], ["C", 0.0, 0.8333, 0.3719], ["C", 0.0, 0.3333, 0.3719], ["H", 0.1667, 0.6667, 0.3481], ["H", 0.3333, 0.0, 0.3481], ["H", 0.1667, 0.1667, 0.3481], ["H", 0.3333, 0.5, 0.3481], ["H", 0.5, 0.8333, 0.3481], ["H", 0.5, 0.3333, 0.3481], ["H", 0.6667, 0.6667, 0.3481], ["H", 0.8333, 0.0, 0.3481], ["H", 0.6667, 0.1667, 0.3481], ["H", 0.8333, 0.5, 0.3481], ["H", 0.0, 0.8333, 0.3481], ["H", 0.0, 0.3333, 0.3481], ["Si", 0.0002, 0.4991, 0.9993], ["Si", 0.1692, 0.8324, 0.9993], ["Si", 0.0054, 0.0014, 0.9996], ["Si", 0.1696, 0.3343, 0.9999], ["Si", 0.3323, 0.6631, 0.9989], ["Si", 0.3363, 0.1699, 0.0005], ["Si", 0.502, 0.5043, 0.003], ["Si", 0.6693, 0.8337, 0.9996], ["Si", 0.5005, 0.9999, 0.9978], ["Si", 0.6663, 0.336, 0.0007], ["Si", 0.8352, 0.6679, 0.0009], ["Si", 0.8349, 0.1665, 0.9989], ["C", 0.1677, 0.6668, 0.0135], ["C", 0.3357, 0.0008, 0.0127], ["C", 0.169, 0.1677, 0.014], ["C", 0.3331, 0.5002, 0.0149], ["C", 0.5003, 0.8344, 0.0125], ["C", 0.5004, 0.3346, 0.015], ["C", 0.67, 0.6692, 0.0151], ["C", 0.8371, 0.0011, 0.0133], ["C", 0.6661, 0.1662, 0.0127], ["C", 0.8338, 0.5005, 0.0143], ["C", 0.0034, 0.8341, 0.0137], ["C", 0.0014, 0.3326, 0.0133], ["Si", 0.1668, 0.6666, 0.0556], ["Si", 0.3341, 0.9999, 0.0556], ["Si", 0.1668, 0.1669, 0.0561], ["Si", 0.3327, 0.5001, 0.0564], ["Si", 0.4999, 0.8338, 0.0553], ["Si", 0.5, 0.3334, 0.0566], ["Si", 0.6675, 0.6675, 0.0566], ["Si", 0.8342, 0.0004, 0.0556], ["Si", 0.6663, 0.166, 0.0555], ["Si", 0.8335, 0.5001, 0.0561], ["Si", 0.0006, 0.8334, 0.0559], ["Si", 0.0002, 0.3331, 0.0556], ["C", 0.1667, 0.5, 0.07], ["C", 0.3333, 0.8333, 0.07], ["C", 0.1667, 1.0, 0.07], ["C", 0.3333, 0.3333, 0.07], ["C", 0.5, 0.6667, 0.07], ["C", 0.5, 0.1667, 0.07], ["C", 0.6667, 0.5, 0.07], ["C", 0.8333, 0.8333, 0.07], ["C", 0.6667, 1.0, 0.07], ["C", 0.8333, 0.3333, 0.07], ["C", 0.0, 0.6667, 0.07], ["C", 0.0, 0.1667, 0.07], ["Si", 0.1667, 0.5, 0.1121], ["Si", 0.3333, 0.8333, 0.1121], ["Si", 0.1667, 1.0, 0.1121], ["Si", 0.3333, 0.3333, 0.1121], ["Si", 0.5, 0.6667, 0.1121], ["Si", 0.5, 0.1667, 0.1121], ["Si", 0.6667, 0.5, 0.1121], ["Si", 0.8333, 0.8333, 0.1121], ["Si", 0.6667, 1.0, 0.1121], ["Si", 0.8333, 0.3333, 0.1121], ["Si", 0.0, 0.6667, 0.1121], ["Si", 0.0, 0.1667, 0.1121], ["C", 0.1667, 0.6667, 0.1262], ["C", 0.3333, 0.0, 0.1262], ["C", 0.1667, 0.1667, 0.1262], ["C", 0.3333, 0.5, 0.1262], ["C", 0.5, 0.8333, 0.1262], ["C", 0.5, 0.3333, 0.1262], ["C", 0.6667, 0.6667, 0.1262], ["C", 0.8333, 0.0, 0.1262], ["C", 0.6667, 0.1667, 0.1262], ["C", 0.8333, 0.5, 0.1262], ["C", 0.0, 0.8333, 0.1262], ["C", 0.0, 0.3333, 0.1262], ["Si", 0.1667, 0.6667, 0.1682], ["Si", 0.3333, 0.0, 0.1682], ["Si", 0.1667, 0.1667, 0.1682], ["Si", 0.3333, 0.5, 0.1682], ["Si", 0.5, 0.8333, 0.1682], ["Si", 0.5, 0.3333, 0.1682], ["Si", 0.6667, 0.6667, 0.1682], ["Si", 0.8333, 0.0, 0.1682], ["Si", 0.6667, 0.1667, 0.1682], ["Si", 0.8333, 0.5, 0.1682], ["Si", 0.0, 0.8333, 0.1682], ["Si", 0.0, 0.3333, 0.1682], ["C", 1.0, 0.5, 0.1821], ["C", 0.1667, 0.8333, 0.1821], ["C", 0.0, 0.0, 0.1821], ["C", 0.1667, 0.3333, 0.1821], ["C", 0.3333, 0.6667, 0.1821], ["C", 0.3333, 0.1667, 0.1821], ["C", 0.5, 0.5, 0.1821], ["C", 0.6667, 0.8333, 0.1821], ["C", 0.5, 1.0, 0.1821], ["C", 0.6667, 0.3333, 0.1821], ["C", 0.8333, 0.6667, 0.1821], ["C", 0.8333, 0.1667, 0.1821], ["Si", 1.0, 0.5, 0.2242], ["Si", 0.1667, 0.8333, 0.2242], ["Si", 0.0, 0.0, 0.2242], ["Si", 0.1667, 0.3333, 0.2242], ["Si", 0.3333, 0.6667, 0.2242], ["Si", 0.3333, 0.1667, 0.2242], ["Si", 0.5, 0.5, 0.2242], ["Si", 0.6667, 0.8333, 0.2242], ["Si", 0.5, 1.0, 0.2242], ["Si", 0.6667, 0.3333, 0.2242], ["Si", 0.8333, 0.6667, 0.2242], ["Si", 0.8333, 0.1667, 0.2242], ["C", 0.1667, 0.6667, 0.2383], ["C", 0.3333, 0.0, 0.2383], ["C", 0.1667, 0.1667, 0.2383], ["C", 0.3333, 0.5, 0.2383], ["C", 0.5, 0.8333, 0.2383], ["C", 0.5, 0.3333, 0.2383], ["C", 0.6667, 0.6667, 0.2383], ["C", 0.8333, 0.0, 0.2383], ["C", 0.6667, 0.1667, 0.2383], ["C", 0.8333, 0.5, 0.2383], ["C", 0.0, 0.8333, 0.2383], ["C", 0.0, 0.3333, 0.2383], ["H", 0.1667, 0.6667, 0.2621], ["H", 0.3333, 0.0, 0.2621], ["H", 0.1667, 0.1667, 0.2621], ["H", 0.3333, 0.5, 0.2621], ["H", 0.5, 0.8333, 0.2621], ["H", 0.5, 0.3333, 0.2621], ["H", 0.6667, 0.6667, 0.2621], ["H", 0.8333, 0.0, 0.2621], ["H", 0.6667, 0.1667, 0.2621], ["H", 0.8333, 0.5, 0.2621], ["H", 0.0, 0.8333, 0.2621], ["H", 0.0, 0.3333, 0.2621], ["Ga", 0.3229, 0.9236, 0.9322], ["O", 0.5209, 0.3572, 0.7], ["O", 0.9981, 0.8394, 0.6929], ["Ga", 0.3359, 0.8109, 0.7748], ["Ga", 0.6554, 0.8623, 0.7833], ["Ga", 0.8722, 0.9915, 0.8964], ["Lu", 0.5329, 0.5214, 0.8801], ["O", 0.1175, 0.8154, 0.8612], ["O", 0.0512, 0.3499, 0.7568], ["O", 0.8271, 0.4684, 0.8165], ["Ga", 0.6355, 0.3542, 0.8278], ["O", 0.5256, 0.7195, 0.8618], ["O", 0.9095, 0.9721, 0.857], ["O", 0.487, 0.3501, 0.8059], ["Lu", 0.0019, 0.1918, 0.6802], ["O", 0.1725, 0.8392, 0.9622], ["O", 0.823, 0.9557, 0.8056], ["Ga", 0.1775, 0.6219, 0.8807], ["O", 0.1825, 0.1762, 0.6973], ["O", 0.1827, 0.9892, 0.9173], ["Ga", 0.1662, 0.5184, 0.6699], ["Ga", 0.9531, 0.125, 0.8263], ["O", 0.2753, 0.6484, 0.7483], ["Ga", 0.1453, 0.3176, 0.883], ["O", 0.4774, 0.83, 0.8006], ["O", 0.1426, 0.2097, 0.805], ["Ga", 0.0037, 0.8354, 0.9384], ["Ga", 0.5979, 0.2079, 0.8812], ["O", 0.6912, 0.2232, 0.8455], ["O", 0.2533, 0.0696, 0.8394], ["Ga", 0.5056, 0.7981, 0.8968], ["O", 0.3542, 0.5103, 0.8004], ["O", 0.4213, 0.9387, 0.743], ["Ga", 0.2455, 0.0, 0.878], ["O", 0.5146, 0.0043, 0.6461], ["Ga", 0.887, 0.6124, 0.7875], ["O", 0.4261, 0.0578, 0.8951], ["O", 0.3516, 0.5191, 0.6966], ["O", 0.7248, 0.2786, 0.7496], ["O", 0.0514, 0.1542, 0.9081], ["O", 0.7643, 0.655, 0.8612], ["Ga", 0.3285, 0.8451, 0.7055], ["Ga", 0.1616, 0.0056, 0.6736], ["O", 0.71, 0.5421, 0.7654], ["O", 0.3461, 0.1837, 0.9634], ["O", 0.0131, 0.5265, 0.6473], ["O", 0.3318, 0.6551, 0.6464], ["Ga", 0.0877, 0.5194, 0.7331], ["O", 0.0094, 0.0147, 0.6479], ["O", 0.1863, 0.8195, 0.7893], ["O", 0.5046, 0.646, 0.9178], ["O", 0.8128, 0.9894, 0.6938], ["O", 0.8388, 0.6767, 0.9638], ["Ga", 0.4955, 0.6619, 0.6685], ["Ga", 0.8268, 0.8309, 0.685], ["O", 0.9409, 0.7771, 0.8101], ["Ga", 0.9312, 0.6709, 0.8749], ["O", 0.3585, 0.4017, 0.7503], ["O", 0.6549, 0.5081, 0.9195], ["O", 0.9037, 0.257, 0.8083], ["Ga", 0.4347, 0.6549, 0.7283], ["Ga", 0.7703, 0.4638, 0.735], ["Lu", 0.4989, 0.1733, 0.6746], ["O", 0.9579, 0.56, 0.7536], ["O", 0.6361, 0.1134, 0.6975], ["Ga", 0.6613, 0.5057, 0.6728], ["O", 0.1542, 0.6708, 0.6972], ["Ga", 0.2072, 0.3658, 0.7778], ["O", 0.2377, 0.6316, 0.843], ["Ga", 0.6108, 0.0811, 0.7369], ["Ga", 0.68, 0.6893, 0.9401], ["O", 0.5073, 0.5132, 0.9664], ["Ga", 0.5038, 0.3612, 0.9442], ["Ga", 0.9953, 0.6739, 0.6741], ["O", 0.8269, 0.1611, 0.9628], ["O", 0.3488, 0.3448, 0.9198], ["Ga", 0.317, 0.5061, 0.938], ["O", 0.6566, 0.3507, 0.6463], ["O", 0.3106, 0.9978, 0.6945], ["O", 0.719, 0.2508, 0.913], ["O", 0.479, 0.8016, 0.697], ["O", 0.4968, 0.0017, 0.9585], ["O", 0.8208, 0.5261, 0.6964], ["O", 0.5077, 0.511, 0.646], ["Ga", 0.5335, 0.5336, 0.7808], ["O", 0.6497, 0.8322, 0.6462], ["O", 0.1835, 0.3318, 0.9631], ["Ga", 0.6814, 0.0915, 0.9364], ["O", 0.0476, 0.395, 0.7], ["O", 0.0323, 0.0057, 0.963], ["O", 0.8449, 0.8312, 0.917], ["O", 0.3207, 0.1513, 0.6461], ["O", 0.5767, 0.7073, 0.7551], ["O", 0.8304, 0.6632, 0.6472], ["Ga", 0.136, 0.8797, 0.8214], ["Ga", 0.8582, 0.2384, 0.7697], ["O", 0.6529, 0.6665, 0.6911], ["O", 0.5526, 0.3411, 0.8652], ["O", 0.6719, 0.8277, 0.9639], ["O", 0.9879, 0.4926, 0.9638], ["O", 0.9878, 0.2606, 0.8586], ["O", 0.6806, 0.9728, 0.9051], ["O", 0.3238, 0.6464, 0.9632], ["O", 0.7274, 0.0407, 0.76], ["O", 0.9657, 0.5108, 0.8724], ["O", 0.6251, 0.6861, 0.8101], ["Ga", 0.1804, 0.1712, 0.9394], ["O", 0.1548, 0.3519, 0.647], ["Ga", 0.7966, 0.7997, 0.832], ["Ga", 0.8967, 0.3602, 0.8423], ["Ga", 0.3448, 0.3423, 0.7105], ["O", 0.1929, 0.4836, 0.9047], ["O", 0.9886, 0.6837, 0.9141], ["Lu", 0.8421, 0.4705, 0.932], ["Ga", 0.4112, 0.6677, 0.8273], ["Ga", 0.6653, 0.9963, 0.6707], ["O", 0.1473, 0.8324, 0.6472], ["Ga", 0.3111, 0.2647, 0.8276], ["O", 0.3089, 0.3665, 0.8602], ["O", 0.8245, 0.1552, 0.6471], ["O", 0.3253, 0.7846, 0.905], ["O", 0.6539, 0.3425, 0.9642]]}, "structure_after_r2scan": {"lattice_angstrom": [[9.228, 5.328, 0.0], [-9.228, 5.328, 0.0], [0.0, 0.0, 44.913]], "sites_fractional": [["Si", 0.9993, 0.5041, 0.6105], ["Si", 0.1639, 0.8336, 0.6109], ["Si", 0.0002, 0.0022, 0.611], ["Si", 0.1644, 0.3367, 0.6106], ["Si", 0.3319, 0.6656, 0.6095], ["Si", 0.3298, 0.1646, 0.6102], ["Si", 0.499, 0.4993, 0.6094], ["Si", 0.6642, 0.8333, 0.609], ["Si", 0.5005, 0.0, 0.6098], ["Si", 0.6654, 0.3374, 0.6101], ["Si", 0.833, 0.6688, 0.6101], ["Si", 0.831, 0.1671, 0.6107], ["C", 0.1666, 0.6683, 0.5965], ["C", 0.3322, 0.9988, 0.5966], ["C", 0.1651, 0.1691, 0.5969], ["C", 0.3324, 0.4999, 0.596], ["C", 0.4979, 0.8326, 0.5958], ["C", 0.4971, 0.3324, 0.5961], ["C", 0.6662, 0.6674, 0.5961], ["C", 0.8325, 0.0005, 0.5966], ["C", 0.6662, 0.1695, 0.5965], ["C", 0.8331, 0.5025, 0.5965], ["C", 0.9988, 0.8353, 0.5964], ["C", 0.9972, 0.3353, 0.5968], ["Si", 0.1668, 0.6672, 0.5543], ["Si", 0.333, 0.9994, 0.5544], ["Si", 0.1663, 0.1672, 0.5545], ["Si", 0.333, 0.4995, 0.554], ["Si", 0.4992, 0.833, 0.5539], ["Si", 0.4991, 0.3328, 0.5541], ["Si", 0.6669, 0.6669, 0.554], ["Si", 0.8335, 0.9999, 0.5543], ["Si", 0.6668, 0.1675, 0.5544], ["Si", 0.8335, 0.5003, 0.5543], ["Si", 0.9997, 0.8337, 0.5544], ["Si", 0.9991, 0.3336, 0.5545], ["C", 0.1667, 0.5, 0.5402], ["C", 0.3333, 0.8333, 0.5402], ["C", 0.1667, 1.0, 0.5402], ["C", 0.3333, 0.3333, 0.5402], ["C", 0.5, 0.6667, 0.5402], ["C", 0.5, 0.1667, 0.5402], ["C", 0.6667, 0.5, 0.5402], ["C", 0.8333, 0.8333, 0.5402], ["C", 0.6667, 1.0, 0.5402], ["C", 0.8333, 0.3333, 0.5402], ["C", 0.0, 0.6667, 0.5402], ["C", 0.0, 0.1667, 0.5402], ["Si", 0.1667, 0.5, 0.498], ["Si", 0.3333, 0.8333, 0.498], ["Si", 0.1667, 1.0, 0.498], ["Si", 0.3333, 0.3333, 0.498], ["Si", 0.5, 0.6667, 0.498], ["Si", 0.5, 0.1667, 0.498], ["Si", 0.6667, 0.5, 0.498], ["Si", 0.8333, 0.8333, 0.498], ["Si", 0.6667, 1.0, 0.498], ["Si", 0.8333, 0.3333, 0.498], ["Si", 0.0, 0.6667, 0.498], ["Si", 0.0, 0.1667, 0.498], ["C", 0.1667, 0.6667, 0.484], ["C", 0.3333, 0.0, 0.484], ["C", 0.1667, 0.1667, 0.484], ["C", 0.3333, 0.5, 0.484], ["C", 0.5, 0.8333, 0.484], ["C", 0.5, 0.3333, 0.484], ["C", 0.6667, 0.6667, 0.484], ["C", 0.8333, 0.0, 0.484], ["C", 0.6667, 0.1667, 0.484], ["C", 0.8333, 0.5, 0.484], ["C", 0.0, 0.8333, 0.484], ["C", 0.0, 0.3333, 0.484], ["Si", 0.1667, 0.6667, 0.442], ["Si", 0.3333, 0.0, 0.442], ["Si", 0.1667, 0.1667, 0.442], ["Si", 0.3333, 0.5, 0.442], ["Si", 0.5, 0.8333, 0.442], ["Si", 0.5, 0.3333, 0.442], ["Si", 0.6667, 0.6667, 0.442], ["Si", 0.8333, 0.0, 0.442], ["Si", 0.6667, 0.1667, 0.442], ["Si", 0.8333, 0.5, 0.442], ["Si", 0.0, 0.8333, 0.442], ["Si", 0.0, 0.3333, 0.442], ["C", 1.0, 0.5, 0.4281], ["C", 0.1667, 0.8333, 0.4281], ["C", 0.0, 0.0, 0.4281], ["C", 0.1667, 0.3333, 0.4281], ["C", 0.3333, 0.6667, 0.4281], ["C", 0.3333, 0.1667, 0.4281], ["C", 0.5, 0.5, 0.4281], ["C", 0.6667, 0.8333, 0.4281], ["C", 0.5, 1.0, 0.4281], ["C", 0.6667, 0.3333, 0.4281], ["C", 0.8333, 0.6667, 0.4281], ["C", 0.8333, 0.1667, 0.4281], ["Si", 1.0, 0.5, 0.3859], ["Si", 0.1667, 0.8333, 0.3859], ["Si", 0.0, 0.0, 0.3859], ["Si", 0.1667, 0.3333, 0.3859], ["Si", 0.3333, 0.6667, 0.3859], ["Si", 0.3333, 0.1667, 0.3859], ["Si", 0.5, 0.5, 0.3859], ["Si", 0.6667, 0.8333, 0.3859], ["Si", 0.5, 1.0, 0.3859], ["Si", 0.6667, 0.3333, 0.3859], ["Si", 0.8333, 0.6667, 0.3859], ["Si", 0.8333, 0.1667, 0.3859], ["C", 0.1667, 0.6667, 0.3719], ["C", 0.3333, 0.0, 0.3719], ["C", 0.1667, 0.1667, 0.3719], ["C", 0.3333, 0.5, 0.3719], ["C", 0.5, 0.8333, 0.3719], ["C", 0.5, 0.3333, 0.3719], ["C", 0.6667, 0.6667, 0.3719], ["C", 0.8333, 0.0, 0.3719], ["C", 0.6667, 0.1667, 0.3719], ["C", 0.8333, 0.5, 0.3719], ["C", 0.0, 0.8333, 0.3719], ["C", 0.0, 0.3333, 0.3719], ["H", 0.1667, 0.6667, 0.3481], ["H", 0.3333, 0.0, 0.3481], ["H", 0.1667, 0.1667, 0.3481], ["H", 0.3333, 0.5, 0.3481], ["H", 0.5, 0.8333, 0.3481], ["H", 0.5, 0.3333, 0.3481], ["H", 0.6667, 0.6667, 0.3481], ["H", 0.8333, 0.0, 0.3481], ["H", 0.6667, 0.1667, 0.3481], ["H", 0.8333, 0.5, 0.3481], ["H", 0.0, 0.8333, 0.3481], ["H", 0.0, 0.3333, 0.3481], ["Si", 0.9996, 0.4972, 0.9994], ["Si", 0.1685, 0.8301, 0.9996], ["Si", 0.005, 0.9993, 0.9997], ["Si", 0.1688, 0.3323, 0.0], ["Si", 0.3318, 0.6611, 0.9989], ["Si", 0.3357, 0.1678, 0.0007], ["Si", 0.5012, 0.5021, 0.003], ["Si", 0.6687, 0.8315, 0.9995], ["Si", 0.4997, 0.9974, 0.9981], ["Si", 0.6659, 0.3339, 0.0009], ["Si", 0.8347, 0.666, 0.001], ["Si", 0.8341, 0.1642, 0.999], ["C", 0.1674, 0.6649, 0.0135], ["C", 0.3351, 0.999, 0.0127], ["C", 0.1684, 0.1659, 0.0141], ["C", 0.3328, 0.4984, 0.0149], ["C", 0.4999, 0.8323, 0.0125], ["C", 0.5001, 0.3329, 0.015], ["C", 0.6692, 0.6672, 0.015], ["C", 0.8365, 0.999, 0.0132], ["C", 0.6658, 0.1645, 0.0127], ["C", 0.8335, 0.4989, 0.0143], ["C", 0.0028, 0.8322, 0.0137], ["C", 0.0008, 0.3308, 0.0133], ["Si", 0.1667, 0.6662, 0.0556], ["Si", 0.3339, 0.9995, 0.0556], ["Si", 0.1667, 0.1666, 0.0561], ["Si", 0.3326, 0.4997, 0.0564], ["Si", 0.4998, 0.8334, 0.0553], ["Si", 0.4998, 0.3331, 0.0566], ["Si", 0.6674, 0.6671, 0.0565], ["Si", 0.8342, 0.9999, 0.0555], ["Si", 0.6662, 0.1657, 0.0555], ["Si", 0.8333, 0.4998, 0.0561], ["Si", 0.0005, 0.833, 0.0559], ["Si", 0.0001, 0.3326, 0.0556], ["C", 0.1667, 0.5, 0.07], ["C", 0.3333, 0.8333, 0.07], ["C", 0.1667, 1.0, 0.07], ["C", 0.3333, 0.3333, 0.07], ["C", 0.5, 0.6667, 0.07], ["C", 0.5, 0.1667, 0.07], ["C", 0.6667, 0.5, 0.07], ["C", 0.8333, 0.8333, 0.07], ["C", 0.6667, 1.0, 0.07], ["C", 0.8333, 0.3333, 0.07], ["C", 0.0, 0.6667, 0.07], ["C", 0.0, 0.1667, 0.07], ["Si", 0.1667, 0.5, 0.1121], ["Si", 0.3333, 0.8333, 0.1121], ["Si", 0.1667, 1.0, 0.1121], ["Si", 0.3333, 0.3333, 0.1121], ["Si", 0.5, 0.6667, 0.1121], ["Si", 0.5, 0.1667, 0.1121], ["Si", 0.6667, 0.5, 0.1121], ["Si", 0.8333, 0.8333, 0.1121], ["Si", 0.6667, 1.0, 0.1121], ["Si", 0.8333, 0.3333, 0.1121], ["Si", 0.0, 0.6667, 0.1121], ["Si", 0.0, 0.1667, 0.1121], ["C", 0.1667, 0.6667, 0.1262], ["C", 0.3333, 0.0, 0.1262], ["C", 0.1667, 0.1667, 0.1262], ["C", 0.3333, 0.5, 0.1262], ["C", 0.5, 0.8333, 0.1262], ["C", 0.5, 0.3333, 0.1262], ["C", 0.6667, 0.6667, 0.1262], ["C", 0.8333, 0.0, 0.1262], ["C", 0.6667, 0.1667, 0.1262], ["C", 0.8333, 0.5, 0.1262], ["C", 0.0, 0.8333, 0.1262], ["C", 0.0, 0.3333, 0.1262], ["Si", 0.1667, 0.6667, 0.1682], ["Si", 0.3333, 0.0, 0.1682], ["Si", 0.1667, 0.1667, 0.1682], ["Si", 0.3333, 0.5, 0.1682], ["Si", 0.5, 0.8333, 0.1682], ["Si", 0.5, 0.3333, 0.1682], ["Si", 0.6667, 0.6667, 0.1682], ["Si", 0.8333, 0.0, 0.1682], ["Si", 0.6667, 0.1667, 0.1682], ["Si", 0.8333, 0.5, 0.1682], ["Si", 0.0, 0.8333, 0.1682], ["Si", 0.0, 0.3333, 0.1682], ["C", 1.0, 0.5, 0.1821], ["C", 0.1667, 0.8333, 0.1821], ["C", 0.0, 0.0, 0.1821], ["C", 0.1667, 0.3333, 0.1821], ["C", 0.3333, 0.6667, 0.1821], ["C", 0.3333, 0.1667, 0.1821], ["C", 0.5, 0.5, 0.1821], ["C", 0.6667, 0.8333, 0.1821], ["C", 0.5, 1.0, 0.1821], ["C", 0.6667, 0.3333, 0.1821], ["C", 0.8333, 0.6667, 0.1821], ["C", 0.8333, 0.1667, 0.1821], ["Si", 1.0, 0.5, 0.2242], ["Si", 0.1667, 0.8333, 0.2242], ["Si", 0.0, 0.0, 0.2242], ["Si", 0.1667, 0.3333, 0.2242], ["Si", 0.3333, 0.6667, 0.2242], ["Si", 0.3333, 0.1667, 0.2242], ["Si", 0.5, 0.5, 0.2242], ["Si", 0.6667, 0.8333, 0.2242], ["Si", 0.5, 1.0, 0.2242], ["Si", 0.6667, 0.3333, 0.2242], ["Si", 0.8333, 0.6667, 0.2242], ["Si", 0.8333, 0.1667, 0.2242], ["C", 0.1667, 0.6667, 0.2383], ["C", 0.3333, 0.0, 0.2383], ["C", 0.1667, 0.1667, 0.2383], ["C", 0.3333, 0.5, 0.2383], ["C", 0.5, 0.8333, 0.2383], ["C", 0.5, 0.3333, 0.2383], ["C", 0.6667, 0.6667, 0.2383], ["C", 0.8333, 0.0, 0.2383], ["C", 0.6667, 0.1667, 0.2383], ["C", 0.8333, 0.5, 0.2383], ["C", 0.0, 0.8333, 0.2383], ["C", 0.0, 0.3333, 0.2383], ["H", 0.1667, 0.6667, 0.2621], ["H", 0.3333, 0.0, 0.2621], ["H", 0.1667, 0.1667, 0.2621], ["H", 0.3333, 0.5, 0.2621], ["H", 0.5, 0.8333, 0.2621], ["H", 0.5, 0.3333, 0.2621], ["H", 0.6667, 0.6667, 0.2621], ["H", 0.8333, 0.0, 0.2621], ["H", 0.6667, 0.1667, 0.2621], ["H", 0.8333, 0.5, 0.2621], ["H", 0.0, 0.8333, 0.2621], ["H", 0.0, 0.3333, 0.2621], ["Ga", 0.3211, 0.9137, 0.9326], ["O", 0.5266, 0.3548, 0.7006], ["O", 0.9999, 0.8373, 0.6927], ["Ga", 0.3376, 0.8004, 0.7744], ["Ga", 0.6566, 0.8504, 0.7836], ["Ga", 0.8729, 0.9848, 0.8964], ["Lu", 0.5318, 0.5122, 0.8803], ["O", 0.1172, 0.8043, 0.8615], ["O", 0.0532, 0.342, 0.7572], ["O", 0.8292, 0.4602, 0.8167], ["Ga", 0.6379, 0.3461, 0.8283], ["O", 0.5217, 0.7087, 0.8616], ["O", 0.9102, 0.9635, 0.8572], ["O", 0.4881, 0.3397, 0.8067], ["Lu", 0.0053, 0.1882, 0.68], ["O", 0.1711, 0.8339, 0.9624], ["O", 0.8244, 0.9463, 0.8057], ["Ga", 0.1754, 0.6124, 0.8811], ["O", 0.186, 0.1728, 0.6972], ["O", 0.1845, 0.9804, 0.9171], ["Ga", 0.1635, 0.5155, 0.6693], ["Ga", 0.9544, 0.116, 0.8264], ["O", 0.2776, 0.638, 0.7483], ["Ga", 0.1475, 0.3093, 0.8832], ["O", 0.4778, 0.8192, 0.8006], ["O", 0.1434, 0.2002, 0.8055], ["Ga", 0.0043, 0.8294, 0.9387], ["Ga", 0.599, 0.1977, 0.8814], ["O", 0.6934, 0.2149, 0.8458], ["O", 0.2556, 0.057, 0.8393], ["Ga", 0.5046, 0.7907, 0.8963], ["O", 0.3547, 0.5006, 0.8007], ["O", 0.4224, 0.9292, 0.7428], ["Ga", 0.2468, 0.9885, 0.878], ["O", 0.5163, 0.0027, 0.6462], ["Ga", 0.8878, 0.6019, 0.7872], ["O", 0.4275, 0.0454, 0.8946], ["O", 0.3584, 0.5137, 0.6976], ["O", 0.7275, 0.2697, 0.7493], ["O", 0.0515, 0.1468, 0.9084], ["O", 0.7644, 0.6476, 0.8614], ["Ga", 0.3306, 0.8416, 0.7048], ["Ga", 0.1647, 0.002, 0.6735], ["O", 0.7094, 0.5292, 0.7656], ["O", 0.3453, 0.1812, 0.9636], ["O", 0.0119, 0.5246, 0.6474], ["O", 0.3323, 0.6518, 0.6467], ["Ga", 0.0902, 0.5116, 0.7333], ["O", 0.0068, 0.0084, 0.648], ["O", 0.1868, 0.8038, 0.7896], ["O", 0.505, 0.6413, 0.9178], ["O", 0.8149, 0.9852, 0.6931], ["O", 0.8382, 0.6742, 0.9639], ["Ga", 0.4963, 0.6569, 0.6684], ["Ga", 0.8306, 0.8293, 0.6815], ["O", 0.9428, 0.7665, 0.8101], ["Ga", 0.9302, 0.6613, 0.8752], ["O", 0.3597, 0.3835, 0.7515], ["O", 0.6544, 0.5032, 0.9198], ["O", 0.903, 0.2463, 0.8083], ["Ga", 0.4406, 0.6547, 0.7276], ["Ga", 0.77, 0.4547, 0.7344], ["Lu", 0.5023, 0.171, 0.6745], ["O", 0.9584, 0.5507, 0.7531], ["O", 0.6366, 0.1066, 0.6976], ["Ga", 0.6635, 0.504, 0.6728], ["O", 0.1564, 0.6677, 0.697], ["Ga", 0.2091, 0.3554, 0.778], ["O", 0.2341, 0.6205, 0.8432], ["Ga", 0.6125, 0.072, 0.7368], ["Ga", 0.6801, 0.6856, 0.9404], ["O", 0.5057, 0.5094, 0.9663], ["Ga", 0.5034, 0.3571, 0.9445], ["Ga", 0.9975, 0.6726, 0.6741], ["O", 0.8264, 0.1563, 0.9629], ["O", 0.3485, 0.3396, 0.92], ["Ga", 0.3184, 0.5031, 0.9385], ["O", 0.6581, 0.3494, 0.6465], ["O", 0.314, 0.9956, 0.6947], ["O", 0.7169, 0.2411, 0.9136], ["O", 0.4796, 0.7966, 0.6967], ["O", 0.4953, 0.9967, 0.9587], ["O", 0.8234, 0.5234, 0.6962], ["O", 0.5083, 0.5078, 0.646], ["Ga", 0.5333, 0.5221, 0.7807], ["O", 0.6516, 0.8294, 0.6462], ["O", 0.1833, 0.3292, 0.9632], ["Ga", 0.68, 0.0815, 0.9368], ["O", 0.0519, 0.3917, 0.7001], ["O", 0.0335, 0.0021, 0.963], ["O", 0.8457, 0.8259, 0.9172], ["O", 0.323, 0.1493, 0.6464], ["O", 0.5766, 0.6966, 0.7552], ["O", 0.8316, 0.666, 0.6473], ["Ga", 0.1374, 0.8663, 0.8214], ["Ga", 0.8592, 0.2284, 0.7697], ["O", 0.6569, 0.6659, 0.6906], ["O", 0.5575, 0.3346, 0.866], ["O", 0.6711, 0.8249, 0.9637], ["O", 0.9874, 0.49, 0.964], ["O", 0.9905, 0.2533, 0.8586], ["O", 0.6802, 0.9646, 0.9051], ["O", 0.3239, 0.6443, 0.9631], ["O", 0.7271, 0.0305, 0.7604], ["O", 0.964, 0.5007, 0.8729], ["O", 0.6287, 0.6762, 0.8096], ["Ga", 0.1802, 0.1682, 0.94], ["O", 0.1544, 0.3493, 0.647], ["Ga", 0.7992, 0.7903, 0.8317], ["Ga", 0.8984, 0.3515, 0.8422], ["Ga", 0.3487, 0.337, 0.7111], ["O", 0.1946, 0.4759, 0.9047], ["O", 0.9879, 0.6765, 0.9143], ["Lu", 0.8402, 0.4623, 0.9321], ["Ga", 0.4068, 0.6567, 0.8272], ["Ga", 0.6698, 0.9956, 0.6699], ["O", 0.149, 0.8308, 0.6473], ["Ga", 0.3113, 0.2512, 0.8278], ["O", 0.3092, 0.3532, 0.8604], ["O", 0.8273, 0.1549, 0.6472], ["O", 0.3232, 0.7747, 0.9053], ["O", 0.6537, 0.3403, 0.9644]]}, "definitions": "The barrier for holes is the channel's valence edge less the insulator's, and that for electrons is the insulator's conduction edge less the channel's. By our own rule, the glass's valence edge passes over one filled level for every 20 anions, which in oxides usually puts it 0.2 to 0.7 eV under the highest, and with nitrogen can put it further. Its conduction edge passes over up to as many empty levels that are spread over fewer than ten atoms.", "run_times": ["r²SCAN and HSE06 on the channel's crystal (8 atoms): 8 s on 16 vCPUs (Intel Xeon).", "melt, quench and vibrations of the glass with PET-MAD, 6 runs (120 atoms): 2,137 to 2,236 s each on 4 vCPUs (AMD EPYC).", "r²SCAN relaxation of the glass in the DFT code, 6 runs (120 atoms): 237 to 424 s each on 16 vCPUs (AMD EPYC, Intel Xeon).", "levels of the glass in the DFT code, once with HSE06 and twice with dielectric-dependent PBE0, 6 runs (120 atoms): 476 to 861 s each on 16 vCPUs (AMD EPYC, Intel Xeon).", "melt and quench of the insulator on the channel with PET-MAD, 10 runs (290 atoms): 1,416 to 2,298 s each on 16 vCPUs (AMD EPYC).", "r²SCAN relaxation of the stack in the DFT code, 10 runs (386 atoms): 205 to 427 s each on 16 vCPUs (Intel Xeon)."]}